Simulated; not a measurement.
{"formula": "Sr4MnTiO8", "space_group": "Cmmm", "property": "effective masses", "method": {"name": "r²SCAN+U without spin–orbit coupling or phonons, as the bare bands' conductivity masses, averaged over each edge's carriers at 300 K", "program": "The DFT code and BoltzTraP2 26.3.1", "known_error": "We have no test on magnets, whose masses depend strongly on the functional and the U."}, "notes": ["A carrier's mass is the harmonic mean over directions.", "The distance to the next band is the least at one k-point, among the states within 0.1 eV of the edge.", "The moments are held in their order, which a real crystal may have lost at 300 K. Another order, even of nearly the same energy, can halve or double a heavy mass.", "Values are capped at 50 mₑ. A heavier mass is only rough, and the interpolation's noise can make it far too light.", "These masses can depend strongly on the U, and with the same U two codes differed by a quarter in one of our tests. Real carriers in such a crystal may hop as small polarons, which are left out.", "The remaining notes are on the crystal's structure and ground state.", "In our tests on oxides, the gap in r²SCAN with a U missed measured ones by 0.5 eV on average, and was about as often too wide as too narrow.", "r²SCAN+U can choose the wrong magnetic order, or give one to a crystal that really has none."], "structure": {"cell": {"a": 5.424, "b": 12.557, "c": 5.423}, "sites": [["Sr", "4i", 0, 0.3544, 0], ["Sr", "4j", 0, 0.1445, 0.5], ["Mn", "2a", 0, 0, 0], ["Ti", "2c", 0.5, 0, 0.5], ["O", "4i", 0, 0.1553, 0], ["O", "4j", 0, 0.342, 0.5], ["O", "8o", 0.2466, 0, 0.2461]], "relaxed_in": "r²SCAN+U (U = 1.7 eV on Mn and 1.4 eV on Ti)", "starting_structure": "a calculated one, made by putting other elements into a structure from the Materials Project or the Crystallography Open Database and relaxing it with the learned potential PET-OMat"}, "values": {"electron_mass_mₑ": 0.61, "electron_masses_by_direction_mₑ": {"along a": 0.41, "along c": 0.41, "along b": "over 50"}, "electron_density_of_states_mass_mₑ": 1.9, "effective_density_of_conduction_states_at_300_K_per_cm3": 6.5e+19, "distance_to_the_next_conduction_band_of_its_spin_eV": 0.43, "hole_mass_mₑ": 2.0, "hole_masses_by_direction_mₑ": {"along b": 1.2, "along a": 2.8, "along c": 3.2}, "hole_density_of_states_mass_mₑ": 4.1, "effective_density_of_valence_states_at_300_K_per_cm3": 2.1e+20, "distance_to_the_next_valence_band_of_its_spin_eV": 0.05}, "ground_state": {"method": "r²SCAN+U", "program": "dft", "energy_above_hull_meV_per_atom": 0, "magnetic_order": "antiferromagnetic"}, "notes_on_the_results": {"notes": ["Electrons: 0.41 mₑ along a, 0.41 along c and 19000 along b, with a harmonic mean of 0.61. Their density-of-states mass, with all bands and valleys, is 1.89 mₑ. At the edge's own wavevector, the next band of its spin lies 0.60 eV higher. Among the states within 0.1 eV of the edge, that vertical distance falls to about 0.43 eV.", "The magnetic cell is twice as large as the crystal's primitive cell. That folds the bands, so the next band can be the same one, brought from another wavevector."]}, "run_times": {"this_property": ["r²SCAN+U single point with band energies, 7 runs (28 atoms, 128 k-points, spin-polarised): from 33 s (bands at 1 k-point) to 1.9 min (bands at 320 k-points) on 16 vCPUs (AMD EPYC), summing to 9.0 min.", "BoltzTraP2, band interpolation and Boltzmann transport (28 atoms, 22 bands, 819 irreducible k-points): 30 s on 4 vCPUs (AMD EPYC).", "Together these used 2.4 vCPU-hours."]}}